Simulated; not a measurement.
{"formula": "CaBiO3", "space_group": "P2_1/c", "property": "Bader charges", "method": {"name": "r²SCAN, with Bader's analysis of the density", "program": "our DFT code", "known_error": "In our tests on over 100 crystals, our DFT code's and VASP's mean charges of an element differed by 0.01 e in the median, and by about 0.3 e at most, in perchlorates, where our DFT code's match a calculation with all the electrons."}, "notes": ["Sites are numbered by element in the order of the structure's list, and are given only where an element's atoms differ by 0.05 e or more.", "A Bader charge is not an oxidation state: in a salt it's usually smaller, and in an alloy it also counts how the atoms share the space.", "Our own script averages the atoms' charges, and gives any maximum of the density on a bond between two like atoms of a non-metal or metalloid to those atoms.", "The values leave out spin–orbit coupling.", "The remaining notes are on the crystal's structure and ground state.", "With spin–orbit coupling a gap in r²SCAN is usually too narrow, so it needn't be nearer the real one than the gap without."], "structure": {"cell": {"a": 5.744, "b": 6.015, "c": 10.077, "beta": 124.39}, "sites": [["Ca", "4e", 0.2279, 0.0564, 0.7441], ["Bi", "2a", 0, 0, 0], ["Bi", "2d", 0.5, 0, 0.5], ["O", "4e", 0.1397, 0.1802, 0.44], ["O", "4e", 0.2458, 0.7087, 0.4211], ["O", "4e", 0.3968, 0.0694, 0.2649]], "relaxed_in": "r²SCAN", "starting_structure": "a calculated one from the Materials Project"}, "values": {"mean_charges_e": {"Ca": 1.61, "Bi": 2.25, "O": -1.29}, "charges_of_unlike_sites_e": {"Bi1": 1.97, "Bi2": 2.54}, "mean_basin_volumes_Å3": {"Ca": 12.2, "Bi": 15.0, "O": 14.9}}, "ground_state": {"method": "r²SCAN", "program": "our DFT code", "energy_above_hull_meV_per_atom": 20, "magnetic_order": "none"}, "notes_on_the_results": {"notes": ["The remaining notes are on the crystal's structure and ground state.", "The crystal lies 20 meV per atom above another structure of this formula, one from OQMD in space group R3.", "At its size, the gap in r²SCAN is typically 20 to 40% too narrow, by our tests, and can be under half the real one."]}, "run_times": {"this_property": ["Our DFT code, r²SCAN single point with Bader charges (20 atoms, 140 k-points): 17 s on 16 vCPUs (AMD EPYC)."]}}